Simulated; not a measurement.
{"formula": "LaRhO3", "space_group": "Pnma", "property": "surface energy and band edges", "of": {"face": "(1 0 0)", "termination": "2 O, with La at 0.80 Å beneath it as cut"}, "method": {"name": "r²SCAN on a slab, with HSE06 for the band edges that are marked so", "program": "dft", "known_error": "In our tests on ten faces, ionisation energies were on average 0.4 eV off in HSE06 and 0.8 in r²SCAN, and up to 1.1 and 1.7 too low (MgO), and seven faces' affinities 0.3 and 0.4 eV off on average, and up to 0.9 and 1.2; the surface energy is untested."}, "notes": ["The band edges are the crystal's own, and leave out the face's states in the gap.", "The cut breaks 13.8 La–O (2.46 to 2.63 Å) and 9.2 Rh–O (2.07 Å) bonds per nm², for the two new faces together.", "The slab is bare and stoichiometric. A learned potential (PET-OMat) chose its cut and starting positions, from which r²SCAN relaxed it, with its middle held. A reconstruction may have been missed."], "caution": "The crystal's structure or ground state is in some doubt; see the notes after the results.", "structure": {"cell": {"a": 5.751, "b": 7.904, "c": 5.516}, "sites": [["La", "4c", 0.0616, 0.25, 0.4843], ["Rh", "4a", 0, 0, 0], ["O", "4c", 0.4759, 0.25, 0.5966], ["O", "8d", 0.2004, 0.5493, 0.6951]], "relaxed_in": "r²SCAN", "starting_structure": "a measured one from the Crystallography Open Database", "slab": {"atoms": 60, "thickness_A": 17.3, "surface_cell": {"a": 5.52, "b": 7.9, "gamma": 90.0}}}, "values": {"surface_energy_J_per_m2": 1.51, "ionisation_energy_eV": 4.48, "electron_affinity_eV": 3.63, "ionisation_energy_hse06_eV": 5.27, "electron_affinity_hse06_eV": 3.14, "gap_at_face_eV": 0.44, "filled_surface_states_above_valence_top_eV": 0.15, "empty_surface_states_below_conduction_bottom_eV": 0.25, "tensile_surface_stress_averaged_over_directions_N_per_m": 0.9, "outer_atoms_move_out_from_slab_middle_A": {"O": -0.17}}, "ground_state": {"method": "r²SCAN", "program": "dft", "energy_above_hull_meV_per_atom": 0, "magnetic_order": "none"}, "notes_on_the_results": {"notes": ["The band edges in HSE06 rest on its gap for the crystal, of 2.13 eV. In our tests on eight semiconductors of Ru or Ir, HSE06's gaps were 0.3 eV wider than measured on average, and r²SCAN's were the nearer in six.", "The remaining notes are on the crystal's structure and ground state.", "Learned potentials relaxed some other structures of this formula and put them higher, and DFT didn't calculate them, so one may still be lower.", "In our tests on compounds of Rh, Ir, Pd, Pt or Au with oxygen or a halogen, so narrow a gap in r²SCAN was typically 45 to 65% narrower than HSE06's, which may itself be too wide."]}, "run_times": {"this_property": ["The learned potential PET-OMat, first guess at the structure, which DFT may not use (20 atoms): 12 s on 4 vCPUs (AMD EPYC).", "The learned potential PET-OMat, screening and relaxations of candidate slabs, 3 runs (at most 128 atoms): from 94 s (1 face) to 7.3 min (13 faces) on 16 vCPUs, summing to 12 min.", "r²SCAN relaxation in a fixed cell, 6 runs (cell with vacuum): from 24 s (40 atoms, 12 k-points, 6 steps) to 1.7 min (120 atoms, 8 k-points, 5 steps) on 16 vCPUs (AMD EPYC), summing to 5.5 min.", "r²SCAN single point, 11 runs: from 10 s (40 atoms, 75 k-points) to 2.0 min (60 atoms, 100 k-points, cell with vacuum) on 16 vCPUs (AMD EPYC), summing to 7.8 min.", "r²SCAN single point, 5 runs: from 23 s (20 atoms, 140 k-points) to 34 s (40 atoms, 9 k-points, cell with vacuum) on 4 vCPUs (AMD EPYC), summing to 2.4 min.", "r²SCAN single point with band energies, 3 runs (cell with vacuum): from 80 s (60 atoms, 24 k-points, bands at 22 k-points) to 3.4 min (120 atoms, 15 k-points, bands at 18 k-points) on 16 vCPUs (AMD EPYC), summing to 6.1 min.", "r²SCAN single point with band energies, 2 runs (20 atoms, bands at 1 k-point): 16 s (64 k-points) and 17 s (90 k-points) on 4 vCPUs (AMD EPYC).", "HSE06 single point with band energies (20 atoms, 64 k-points, bands at 1 k-point): 45 s on 16 vCPUs (AMD EPYC).", "HSE06 single point, 3 runs (cell with vacuum): from 65 s (40 atoms, 9 k-points) to 4.4 min (80 atoms, 6 k-points) on 16 vCPUs (AMD EPYC), summing to 7.0 min.", "Together these used 11 vCPU-hours.", "These runs were for 4 cuts of its faces together."]}}